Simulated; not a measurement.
{"formula": "C2H8Hg3NSb3Se8", "space_group": "Aem2", "property": "effective masses", "method": {"name": "r²SCAN+rVV10 without spin–orbit coupling or phonons, as the bare bands' conductivity masses, averaged over each edge's carriers at 300 K", "program": "The DFT code and BoltzTraP2 26.3.1", "known_error": "We have no test on bands as narrow as its holes', whose masses depend strongly on the functional, and whose real carriers often hop as small polarons, while in our tests the electrons' masses of 12 semiconductors were 8% off HSE06's."}, "notes": ["A carrier's mass is the harmonic mean over directions.", "The distance to the next band is the least at one k-point, among the states within 0.1 eV of the edge.", "Spin–orbit coupling on its heavy atoms can change the masses markedly.", "Coordinates of k are in the reciprocal axes of the conventional cell.", "The remaining notes are on the crystal's structure and ground state.", "The gap in r²SCAN+rVV10 is typically 20 to 30% too narrow, by our tests."], "structure": {"cell": {"a": 11.436, "b": 15.509, "c": 11.39}, "sites": [["N", "4c", 0.3723, 0.25, 0.0087], ["H", "4c", 0.2315, 0.25, 0.1284], ["H", "4c", 0.473, 0.25, 0.4097], ["H", "8d", 0.342, 0.1974, 0.9618], ["H", "8d", 0.3586, 0.1923, 0.1748], ["H", "8d", 0.4659, 0.1921, 0.5454], ["Hg", "4a", 0, 0, 0.3769], ["Hg", "8d", 0.1805, 0.1235, 0.6267], ["Sb", "4c", 0.0161, 0.25, 0.881], ["Sb", "8d", 0.3353, 0.0191, 0.3525], ["C", "4c", 0.3267, 0.25, 0.1306], ["C", "4c", 0.498, 0.25, 0.5019], ["Se", "4b", 0.5, 0, 0.0066], ["Se", "4c", 0.1953, 0.25, 0.4623], ["Se", "8d", 0.0317, 0.1324, 0.2278], ["Se", "8d", 0.1852, 0.0305, 0.011], ["Se", "8d", 0.3649, 0.1298, 0.7626]], "relaxed_in": "r²SCAN+rVV10", "starting_structure": "a calculated one from the Materials Cloud three-dimensional crystals database, as copied in the data set Massive Atomic Diversity"}, "values": {"electron_mass_mₑ": 0.93, "electron_masses_by_direction_mₑ": {"along c": 0.74, "along b": 0.99, "along a": 1.1}, "electron_density_of_states_mass_mₑ": 1.6, "effective_density_of_conduction_states_at_300_K_per_cm3": 4.9e+19, "conduction_bottom_at": "near k = (0.5, 0.51, 0)", "distance_to_the_next_conduction_band_eV": 0.1, "hole_mass_mₑ": 3.8, "hole_masses_by_direction_mₑ": {"along c": 3.3, "along b": 3.7, "along a": 4.5}, "hole_density_of_states_mass_mₑ": 5.5, "effective_density_of_valence_states_at_300_K_per_cm3": 3.3e+20, "valence_top_at": "near k = (0.5, 0.51, 0)", "distance_to_the_next_valence_band_eV": 0.0}, "ground_state": {"method": "r²SCAN+rVV10", "program": "dft", "energy_above_hull_meV_per_atom": 26, "magnetic_order": "none"}, "run_times": {"this_property": ["r²SCAN+rVV10 single point with band energies, 7 runs (50 atoms, 8 k-points): from 10 s (bands at 1 k-point) to 10 min (bands at 320 k-points) on 16 vCPUs (Intel Xeon), summing to 35 min.", "BoltzTraP2, band interpolation and Boltzmann transport (50 atoms, 11 bands, 445 irreducible k-points): 5 s on 4 vCPUs (AMD EPYC).", "Together these used 9.4 vCPU-hours."]}}